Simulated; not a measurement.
{"formula": "Zn3Ti2O7", "space_group": "Cmc2_1", "property": "band gap under pressure", "method": {"name": "r²SCAN, from cells of slightly less and more volume with the shape and atoms relaxed, at 0 K", "program": "dft", "known_error": "In our tests of r²SCAN on nine mostly stiff crystals without moments, the gap's dE/d ln V was on average 1.0 eV from the measured one and its dE/dP 7 meV per GPa, though a soft crystal's error per GPa can be many times that."}, "notes": ["The remaining notes are on the crystal's structure and ground state.", "The gap in r²SCAN is typically 20 to 30% too narrow, by our tests."], "caution": "Some of these results are doubtful; see the notes after them.", "structure": {"cell": {"a": 18.09, "b": 5.168, "c": 5.225}, "sites": [["Zn", "4a", 0, 0.2442, 0], ["Zn", "8b", 0.1991, 0.2717, 0.0772], ["Ti", "8b", 0.1037, 0.2527, 0.5421], ["O", "4a", 0, 0.1319, 0.5875], ["O", "8b", 0.0779, 0.4283, 0.2042], ["O", "8b", 0.1299, 0.0777, 0.8441], ["O", "8b", 0.2046, 0.3588, 0.4567]], "relaxed_in": "r²SCAN", "starting_structure": "a calculated one from the Alexandria database"}, "values": {"gap_slope_with_pressure_meV_per_GPa": null, "gap_slope_with_log_volume_eV": null, "least_direct_gap_slope_with_log_volume_eV": null, "hydrostatic_bulk_modulus_GPa": 169}, "ground_state": {"method": "r²SCAN", "program": "dft", "energy_above_hull_meV_per_atom": 68, "band_gap_eV": 2.96, "magnetic_order": "none"}, "notes_on_the_results": {"notes": ["With 2% less and more volume (steps of 0.02 in ln V), and the shape and atoms relaxed, the pressure changes by +3.75 and −3.00 GPa, which is a bulk modulus of 169 GPa. Each 1% of volume changes a by 0.23%, b by 0.41% and c by 0.36%.", "The r²SCAN gap changes by −55 meV when squeezed and by +74 meV when stretched. Those make no single slope. The squeezed side alone gives a dE/d ln V of 2.75 eV and the stretched side 3.72, and neither counts as a result.", "The least direct gap changes by −86 meV when squeezed and by +70 meV when stretched. Those make no single slope. The squeezed side alone gives a dE/d ln V of 4.28 eV and the stretched side 3.49, and neither counts as a result."]}, "run_times": {"this_property": ["r²SCAN relaxation in a fixed cell, 8 runs (24 atoms, 200 k-points): from 20 s (2 steps) to 50 s (7 steps) on 16 vCPUs (AMD EPYC), summing to 5.4 min.", "r²SCAN single point with band energies, 3 runs (24 atoms, bands at 36 k-points): from 10 s (36 k-points) to 11 s (48 k-points) on 16 vCPUs (AMD EPYC), summing to 31 s.", "Together these used 95 vCPU-minutes."]}}